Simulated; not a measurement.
{"formula": "RbFeMo2O8", "space_group": "P-3m1", "property": "relaxed structure and ground state", "method": {"name": "PBE+D3", "program": "dft", "in_general": "The crystal is relaxed with density functional theory in a plane-wave PAW code, using PBE+D3, with spin. That is PBE, a GGA functional, with the D3(BJ) correction for dispersion forces. DFT starts from a learned potential's guess (PET-MAD or PET-OMat) where that lies near the starting structure, and from the starting structure too where the guess goes far. A few collinear magnetic orders are tried wherever a moment survives, and the relaxation keeps the starting symmetry unless such an order lowers it. All this is at 0 K, for perfectly ordered crystals, without zero-point energy, spin–orbit coupling or a Hubbard U."}, "caution": "Some of these results are doubtful; see the notes after them.", "structure": {"cell": {"a": 5.746, "c": 7.626}, "sites": [["Rb", "1a", 0, 0, 0], ["Fe", "1b", 0, 0, 0.5], ["Mo", "2d", "1/3", "2/3", 0.2738], ["O", "2d", "1/3", "2/3", 0.0465], ["O", "6i", 0.1621, 0.8379, 0.3453]], "relaxed_in": "PBE+D3", "starting_structure": "a calculated one from the Materials Project", "before_relaxation": {"space_group": "P-3m1", "cell": {"a": 5.788, "c": 7.877}, "sites": [["Rb", "1a", 0, 0, 0], ["Fe", "1b", 0, 0, 0.5], ["Mo", "2d", "1/3", "2/3", 0.2791], ["O", "2d", "1/3", "2/3", 0.0568], ["O", "6i", 0.1614, 0.8386, 0.3486]]}}, "values": {"volume_Å3_per_atom": 18.17, "density_g_per_cm3": 3.51, "formation_energy_eV_per_atom": -1.883, "band_gap_eV": 1.16, "least_direct_gap_eV": 1.18, "magnetic_order": "antiferromagnetic", "net_spin_moment_μB_per_formula_unit": 0.0, "largest_atomic_spin_moment_μB": 3.78}, "notes_on_the_results": {"notes": ["Relaxed RbFeMo₂O₈: space group P-3m1, 12 atoms in the primitive cell, 18.17 Å³ per atom, 3.51 g/cm³", "Neighbours: Rb has 12 O (6 at 3.09 and 6 at 3.34 Å). Fe has 6 O at 2.00 Å [FeO₆ octahedron]. Mo has 4 O (1 at 1.73 and 3 at 1.79 Å) [MoO₄ tetrahedron]. O1 has 1 Mo at 1.73 Å and 3 Rb at 3.34 Å. O2 has 1 Mo at 1.79 Å, 1 Fe at 2.00 Å (Mo–O–Fe 162°) and 1 Rb at 3.09 Å. The shortest Fe–Mo distance is 3.74 Å, Rb–Fe 3.81 Å and Rb–Mo 3.92 Å.", "Formation energy: −1.883 eV per atom, from bcc Rb (space group Im-3m), ferromagnetic bcc Fe (space group Im-3m), bcc Mo (space group Im-3m) and O₂ molecules.", "D3's coefficients for Mo aren't steady in this crystal. As its lengths go from 85% to 102%, their change moves D3's energy by 34 meV per atom, by the program s-dftd3. In our tests of HSE06+D3, crystals in which it moved by over 8 meV per atom typically came out 2% larger in volume than in r²SCAN+rVV10, and others 3% smaller. So this cell and its energy may be false.", "Magnetism: antiferromagnetic, with no net moment. Spins are opposed in 2/3 of the Fe–Fe pairs at 5.75 Å and in all at 7.63 Å. The spins form alternating (011) layers, 4.2 Å apart. The moments within atomic spheres, whose radii are about 0.4 of each atom's shortest bond and so grow with it, are Fe ±3.78, O2 ±0.07 μB.", "This is the lowest state found from five collinear starts. On the structure relaxed from parallel spins, rougher runs with fewer k-points give the states these energies in meV per Fe, by the share of Fe–Fe pairs that are opposed: this order (2/3 at 5.75 Å and all at 7.63 Å), −14.5; 2/3 at 5.75 Å and none at 7.63 Å, −14.2; none at 5.75 Å and all at 7.63 Å, −0.1; parallel, 0. With the full k-points, and relaxed only where that promised a gain, this state lies 14.2 meV per Fe below parallel spins. Relaxing this order promised next to no gain, so its structure is the one to which the parallel start relaxed. The list leaves out the state without moments, which lies at +1187.", "By our own fit to the orders' energies, the Fe–Fe pairs at 5.75 Å favour opposed spins, yet this order has 1/3 of them parallel. So a non-collinear order, which this search leaves out, is likely to be lower.", "Band gap (PBE+D3): 1.16 eV, indirect. The least direct gap is 1.18 eV. That is in the zone of the magnetic cell, which is twice as large as the crystal's primitive cell and folds its bands."], "on_the_method": {"caveats": ["D3's coefficients for Mo aren't steady in this crystal. As its lengths go from 85% to 102%, their change moves D3's energy by 34 meV per atom, by the program s-dftd3. In our tests of HSE06+D3, crystals in which it moved by over 8 meV per atom typically came out 2% larger in volume than in r²SCAN+rVV10, and others 3% smaller. So this cell and its energy may be false.", "D3's coefficients change steeply with this crystal's size, which may have given it a false cell, energy, modulus or magnetic order."]}}, "run_times": {"this_calculation": ["PBE+D3 single point, 10 runs: from 4 s (12 atoms, 36 k-points, light settings) to 18 s (12 atoms, 288 k-points, spin-polarised) on 4 vCPUs, summing to 1.7 min.", "PBE+D3 single point (24 atoms, 144 k-points, spin-polarised): 19 s on 16 vCPUs (AMD EPYC).", "PBE+D3 relaxation, 2 runs (12 atoms): 13 s (48 k-points, 10 steps) and 17 s (100 k-points, spin-polarised, 7 steps) on 4 vCPUs.", "PBE+D3 relaxation (12 atoms, 240 k-points, 5 steps): 6 s on 16 vCPUs (AMD EPYC).", "PBE+D3 single point with band energies, 2 runs (24 atoms, 144 k-points, spin-polarised): 16 s (bands at 53 k-points) and 19 s (bands at 75 k-points) on 16 vCPUs (AMD EPYC).", "s-dftd3, D3 dispersion energies at several volumes (12 atoms): 1 s on 4 vCPUs (Intel Xeon).", "Together these used 25 vCPU-minutes."]}}